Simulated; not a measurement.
{"material": "A free film of wurtzite (P6₃mc) GaN with (11-20) faces, 10 layers of cations thick, at its crystal's own lattice, with 3 × (H2O taken up) on each face of the cell", "series": ["A free film of a compound in the phase wurtzite (P6₃mc) with (11-20) faces, 10 layers of cations thick, at its crystal's own lattice, with 3 × (H2O taken up) on each face of the cell. What changes is the compound.", "A free film of wurtzite (P6₃mc) GaN with (11-20) faces, 10 layers of cations thick, at its crystal's own lattice, with both faces ended alike. What changes is the ending.", "A free film of wurtzite (P6₃mc) GaN with (11-20) faces, 10 layers of cations thick, at its crystal's own lattice, with n × (H2O taken up) on each face of the cell. What changes is the number n."], "method": "Plane-wave PAW DFT in VASP 6.6.1, with static nuclei and a 600 eV cutoff, on a neutral periodic film of Ga20N20H12O6 with 14 Å of vacuum and a dipole correction. It was cut from the crystal's r²SCAN+rVV10 structure (indexed on a cell of 3.185, 3.185 and 5.188 Å at 90.0°, 90.0° and 120.0°), with a face of 5.188 × 5.516 Å at 90.0°. Energies are on a 2×3 k-mesh that is shifted off Γ. Levels are on a 4×4 one with Γ, which can miss a band's edge, and so are HSE06's energies, as differences from r²SCAN+rVV10's. One-shot HSE06 is HSE06's energy and levels on r²SCAN+rVV10's orbitals, without self-consistency. There is no vibrational energy, substrate or electrode. The learned potential PET-MAD, with an electrostatic term of ours, relaxed 706 arrangements of a face on 1 cut of the crystal, with the inside held, and then 47 whole films. It also relaxed 3 starts made from the forms that like films take at another thickness or strain, in a smaller cell or in a like compound. This film comes from such a start. With steps from PET-MAD, r²SCAN+rVV10 relaxed 5 structures, and this is the lowest that keeps the phase. The others ended +0.07, +0.15, +0.16 and +0.19 eV from it. No larger cell was searched, and no other phase unless this film or a like one fell into it. Every atom was free, with no symmetry. The other functionals' values are single points on that structure and on its crystal's. By our own marks, a film keeps its phase if at most a twentieth of its middle layers' bonds break, as few are new, and as vectors they lie within 0.28 Å of the crystal's on average. A bond that moves by over 1.2 Å counts as broken.", "known_errors": ["r²SCAN+rVV10's adsorption energies of water, with no vibrations, against 10 heats measured on oxides' powders: 39% off on average (our mark is 25%), and 10 are too large in size; the changes between them are 59% off (mark 50%), and 26 of 33 go the right way. This missed our marks.", "r²SCAN+rVV10's adsorption energies of water and ammonia, with no vibrations, against 6 from thermal desorption off single faces of TiO2 and MgO: 24% off on average (our mark is 25%), and 5 are too large in size; the changes between them are 40% off (mark 50%), and 6 of 6 go the right way. This met our marks.", "r²SCAN+rVV10's surface energies with water, against 7 measured on powders: 62% off on average (our mark is 25%), and 0 are too large in size; the changes between them are 92% off (mark 50%), and 13 of 17 go the right way. This missed our marks.", "The crystals' ionisation energies in HSE06, one-shot or self-consistent, against 9 from photoemission on oxides and GaN: 7% off on average (our mark is 10%), and 3 are too large in size; the changes between them are 71% off (mark 50%), and 24 of 27 go the right way. This missed our marks.", "A search with twice the effort, from another seed, found a lower form, by over 0.02 J/m², in 3 of 34 films with an ending or moved ions that keep their phase. The largest gain was 0.09 J/m², or 8% of their mean surface energy.", "The records give the forms so found, but a film with no such start may have missed as much.", "With hydrogen on the faces, the levels depend on which of several nearly tied arrangements is lowest. In 33 of our first 94 watered films with several forms, those within 0.1 eV of each other differed by over 0.5 eV in the vacuum's step, and by up to 1.9 eV, or 30% of an ionisation energy.", "In PBEsol, Quantum ESPRESSO's energies for each area differ from VASP's by 1.1% on average, in 82 of our bare films.", "On average over the 22 of our bare GaN films that had both, one-shot HSE06 differs from self-consistent HSE06 by 0.2% in the energy for each area, +0.15 eV (+2.4%) in the ionisation energy and -0.00 eV (-0.1%) in the gap."], "thickness_at_the_crystal's_density_nm": 1.59, "r²SCAN+rVV10_phase": "Of the 48 bonds that its middle has as cut, it has broken 0, and it has made 0 new. As vectors they lie 0.02 Å from the crystal's. The coordination there is 4.0. So it keeps its phase.", "energies": {"about": "The film's energy over that of its crystal and the gases, for the area of its two faces, so it's their mean. The cell takes up 6 H2O, as free molecules at 0 K.", "surface_energy_J_per_m2": {"r²SCAN+rVV10": -1.179, "r²SCAN": -1.247, "PBEsol": -1.099, "LDA": -1.45, "one-shot HSE06": -1.038}, "the_compound's_usual_phase": "wurtzite (P6₃mc)", "the_film's_energy_over_that_phase's_crystal_and_the_gases_meV_per_cation": {"r²SCAN+rVV10": -210.6, "r²SCAN": -222.7, "PBEsol": -196.3, "LDA": -259.1, "one-shot HSE06": -185.3}, "coverage": "10.48 × (H2O taken up) per nm²", "energy_of_the_change_from_the_bare_film_eV": {"for": "each (H2O taken up)", "r²SCAN+rVV10": -2.007, "r²SCAN": -1.911, "PBEsol": -1.764, "LDA": -2.079, "one-shot HSE06": -1.734, "methods_agree_on_the_sign": "yes"}}, "r²SCAN+rVV10_stress": {"about": "The film's stress beyond its crystal's, as the mean of its two faces. It's positive where a face would shrink, and x is along the cell's first axis.", "surface_stress_N_per_m": {"xx": 1.23, "yy": 0.31, "xy": 0.43}}, "r²SCAN+rVV10_polarisation": {"cations'_mean_shift_against_the_anions_along_x_y_and_the_normal_A": {"in_the_crystal": [0.64, 0.0, 0.0], "in_the_film's_middle": [0.64, 0.001, 0.0]}, "about_that_shift": "The film's is the crystal's, plus the mean change in each middle cation's offset from the centre of the 5 anions that are its nearest in the unstrained crystal.", "that_shift_in_the_middle_along_the_crystal's_as_percent_of_it": 100}, "levels_eV": {"the_top's_vacuum_over_the_bottom's": {"r²SCAN+rVV10": 0.0, "r²SCAN": 0.0, "PBEsol": 0.0, "LDA": 0.0}, "about_the_edges": "Against the vacuum beside each face. The film's own edges are its last filled and first empty levels, wherever in the film they lie. The crystal's edges are those of the bulk, placed by the mean potential at the middle layers' cations, so they leave out surface states and confinement.", "the_film's_own_edges": {"r²SCAN+rVV10": {"top": {"ionisation_energy": 5.75, "electron_affinity": 3.12}, "bottom": {"ionisation_energy": 5.75, "electron_affinity": 3.12}, "gap": 2.64}, "one-shot HSE06": {"top": {"ionisation_energy": 6.37, "electron_affinity": 2.79}, "bottom": {"ionisation_energy": 6.37, "electron_affinity": 2.79}, "gap": 3.58}}, "the_crystal's_edges": {"r²SCAN+rVV10": {"top": {"ionisation_energy": 5.69, "electron_affinity": 3.4}, "bottom": {"ionisation_energy": 5.69, "electron_affinity": 3.41}, "gap": 2.28}, "one-shot HSE06": {"top": {"ionisation_energy": 6.23, "electron_affinity": 3.08}, "bottom": {"ionisation_energy": 6.23, "electron_affinity": 3.08}, "gap": 3.16}}, "change_in_the_crystal's_ionisation_energy_from_the_bare_film_as_the_faces'_mean": {"r²SCAN+rVV10": -0.39, "one-shot HSE06": -0.39, "methods_agree_on_the_sign": "yes"}}, "r²SCAN+rVV10_structure": {"about": "Coordinations are Hoppe's effective ones, with their weighted bond lengths. An anion's charge is Bader's, with its hydrogens'. A face's anions are those down to 1.2 Å under its outer layer of cations.", "space_group_within_0.05_A": "Pc", "its_cut_leaves_two_like_faces": true, "the_crystal": {"coordination": 4.0, "bond_A": 1.949, "bader_charge_e": 1.62, "anions": ["2 N on 4 cations at 1.95 Å, -1.62 e"]}, "layers_of_cations_from_the_top": {"coordination": [3.9, 4.0, 4.0, 4.0, 4.0, 4.0, 4.0, 4.0, 4.0, 3.9], "bond_A": [1.881, 1.92, 1.944, 1.949, 1.948, 1.948, 1.949, 1.944, 1.92, 1.881], "bader_charge_e": [1.81, 1.7, 1.63, 1.62, 1.62, 1.62, 1.62, 1.63, 1.7, 1.81]}, "spacings_between_them_A": [2.444, 1.618, 1.576, 1.597, 1.585, 1.597, 1.576, 1.618, 2.444], "their_changes_from_the_crystal's_percent": [53.5, 1.6, -1.0, 0.3, -0.5, 0.3, -1.0, 1.6, 53.5], "each_face's_anions_and_any_foreign_ones_inside": {"top": ["1 NH2 on 1 cation at 1.87 Å, -0.53 e", "1 NH3 on 1 cation at 2.01 Å, +0.12 e", "2 O on 2 cations at 1.82 Å, -1.29 e", "1 O on 3 cations at 1.92 Å, -1.32 e"], "bottom": ["1 NH2 on 1 cation at 1.87 Å, -0.53 e", "1 NH3 on 1 cation at 2.01 Å, +0.12 e", "2 O on 2 cations at 1.82 Å, -1.29 e", "1 O on 3 cations at 1.92 Å, -1.32 e"], "inside": ["2 NH on 3 cations at 1.95 Å, -1.09 e"]}, "cell_A": [[5.188, 0.0, 0.0], [0.0, 5.516, 0.0], [0.0, 0.0, 36.2]], "fractional_positions": {"H": "0.9262 0.1222 0.8070; 0.6653 0.1225 0.7812; 0.9370 0.7333 0.7636; 0.7841 0.6569 0.7266; 0.1060 0.6943 0.7256; 0.9428 0.7135 0.6732; 0.9432 0.2137 0.3268; 0.1066 0.1948 0.2744; 0.7847 0.1575 0.2734; 0.9375 0.2338 0.2364; 0.6656 0.6230 0.2188; 0.9266 0.6228 0.1930", "N": "0.8578 0.0849 0.7814; 0.9528 0.6240 0.7405; 0.3791 0.2863 0.6545; 0.8774 0.6165 0.6511; 0.8789 0.1226 0.6106; 0.3799 0.7875 0.6096; 0.3793 0.2875 0.5662; 0.8790 0.6215 0.5654; 0.8790 0.1213 0.5224; 0.3790 0.7878 0.5217; 0.3791 0.2878 0.4783; 0.8790 0.6213 0.4776; 0.8792 0.1216 0.4346; 0.3795 0.7877 0.4338; 0.3802 0.2877 0.3904; 0.8792 0.6228 0.3894; 0.8778 0.1167 0.3489; 0.3794 0.7865 0.3455; 0.9534 0.1245 0.2595; 0.8581 0.5855 0.2186", "Ga": "0.0192 0.2655 0.7445; 0.4961 0.1135 0.6990; 0.0069 0.2869 0.6543; 0.4990 0.6203 0.6542; 0.5017 0.1207 0.6105; 0.0057 0.7916 0.6086; 0.0027 0.2888 0.5663; 0.5024 0.6212 0.5658; 0.5021 0.1212 0.5222; 0.0025 0.7880 0.5216; 0.0026 0.2881 0.4784; 0.5022 0.6212 0.4778; 0.5026 0.1213 0.4342; 0.0029 0.7889 0.4337; 0.0060 0.2918 0.3914; 0.5020 0.6209 0.3895; 0.4994 0.1205 0.3458; 0.0073 0.7871 0.3457; 0.4965 0.6138 0.3010; 0.0196 0.7660 0.2555", "O": "0.3657 0.2430 0.7407; 0.8634 0.1643 0.6984; 0.4170 0.7899 0.6956; 0.4174 0.2902 0.3044; 0.8638 0.6646 0.3016; 0.3661 0.7434 0.2592"}}, "run_times": ["a crystal's r²SCAN+rVV10 relaxation in VASP, with steps from PET-MAD (4 atoms): 391 s on 8 vCPUs (AMD EPYC).", "a search of the faces with the learned potential PET-MAD, 5 runs (40 to 58 atoms): 118 to 546 s each on 16 vCPUs (AMD EPYC, Intel Xeon).", "a film's r²SCAN+rVV10 relaxation in VASP, with steps from PET-MAD (40 atoms): 1,144 s on 16 vCPUs (AMD EPYC).", "a film's r²SCAN+rVV10 relaxation in VASP, with steps from PET-MAD, 5 runs (58 atoms): 656 to 2,919 s each on 32 vCPUs (AMD EPYC, Intel Xeon).", "relaxations with the learned potential PET-MAD, 2 runs (58 atoms): 46 to 54 s each on 8 vCPUs (AMD EPYC, Intel Xeon).", "a film's single points in VASP, in r²SCAN+rVV10, r²SCAN, PBEsol and the LDA, with Bader's charges by critic2 (58 atoms): 3,159 s on 32 vCPUs (Intel Xeon).", "a film's one-shot HSE06 single point in VASP, after one in r²SCAN+rVV10 (58 atoms): 1,487 s on 32 vCPUs (Intel Xeon).", "a crystal's single points in VASP, in r²SCAN+rVV10, r²SCAN, PBEsol and the LDA, with Bader's charges by critic2, 2 runs (4 atoms): 211 to 286 s each on 8 vCPUs (AMD EPYC).", "a crystal's one-shot HSE06 single point in VASP, after one in r²SCAN+rVV10, 2 runs (4 atoms): 320 to 599 s each on 8 vCPUs (AMD EPYC).", "a film's single points in VASP, in r²SCAN+rVV10, r²SCAN, PBEsol and the LDA, with Bader's charges by critic2 (40 atoms): 1,073 s on 16 vCPUs (Intel Xeon).", "a film's one-shot HSE06 single point in VASP, after one in r²SCAN+rVV10 (40 atoms): 1,998 s on 16 vCPUs (AMD EPYC).", "a molecule's r²SCAN+rVV10 relaxation in VASP, and its single points in the other functionals (3 atoms): 457 s on 16 vCPUs (AMD EPYC)."]}